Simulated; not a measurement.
{"formula": "TlInTe2", "space_group": "I4/mcm", "property": "Seebeck coefficient against doping and temperature", "of": {"carriers": "holes"}, "method": {"name": "Boltzmann equation at a constant relaxation time, on r²SCAN's bands with spin–orbit coupling and without rVV10", "program": "The DFT code and BoltzTraP2 26.3.1", "known_error": "In our tests on 18 doped crystals with gaps under 1 eV in r²SCAN, it missed 76 measured coefficients by 24 μV/K in the median, and nine in ten by under 100."}, "notes": ["BoltzTraP2 interpolated the bands from 225 k-points that symmetry leaves distinct, and misses further points near the edges by about 1 meV.", "The undoped values hang on the gap, and the coefficient above all on the assumption that electrons and holes have the same relaxation time. At 300 and 600 K they hold only for a perfect crystal, since a real one's defects can outnumber so few carriers. At 300 K the coefficient can be tens of μV/K off, since the sums count no state over 18 kT from the Fermi level.", "Each mass is that of one parabolic band with as many holes and the same conductivity or Seebeck coefficient. Those are of the holes alone, and count the undoped crystal's own among them.", "The values without an axis are for grains of all orientations side by side.", "While one sign of carrier conducts, the coefficient depends on how the relaxation time changes with energy, and not on its length. The second set of values has scattering in proportion to the density of states, which in doped crystals missed measurements by more, nearly always falling short, and sometimes had the wrong sign.", "Doping only moves the Fermi level in the static crystal's bands, which is crude at 10²¹ per cm³. Phonon drag and polarons are left out, and whether the crystal can be so doped or so heated isn't calculated.", "The remaining notes are on the crystal's structure and ground state.", "Without spin–orbit coupling, a narrow gap in r²SCAN+rVV10 of a compound of Sb, Te, Hg or Tl can be too wide as well as too narrow."], "caution": "Some of these results are doubtful; see the notes after them.", "values": {"net_doping_per_cm3": [1e+18, 1e+19, 1e+20, 1e+21], "seebeck_coefficient_microvolt_per_K": {"300 K": [408, 216, 69, 36], "600 K": [485, 302, 130, 61], "900 K": [7, 336, 184, 87]}, "seebeck_coefficient_with_scattering_by_density_of_states_microvolt_per_K": {"300 K": [357, 171, 36, -47], "600 K": [434, 248, 76, -42], "900 K": [140, 282, 112, -26]}, "seebeck_coefficient_by_axis_microvolt_per_K": {"a": {"300 K": [405, 214, 66, 27], "600 K": [484, 297, 123, 43], "900 K": [111, 335, 173, 65]}, "c": {"300 K": [428, 237, 89, 59], "600 K": [488, 339, 166, 104], "900 K": [-272, 340, 240, 137]}}, "conductivity_over_relaxation_time_1e18_per_ohm_m_s": {"300 K": [0.064, 0.63, 5.4, 29], "600 K": [0.057, 0.56, 5.0, 27], "900 K": [0.16, 0.5, 4.3, 24]}, "conductivity_over_relaxation_time_by_axis_1e18_per_ohm_m_s": {"a": {"300 K": [0.086, 0.85, 7.0, 31], "600 K": [0.076, 0.74, 6.4, 28], "900 K": [0.17, 0.63, 5.4, 25]}, "c": {"300 K": [0.018, 0.19, 2.1, 24], "600 K": [0.021, 0.21, 2.2, 23], "900 K": [0.13, 0.23, 2.2, 22]}}, "undoped_seebeck_coefficient_microvolt_per_K": {"300 K": -434, "600 K": -234, "900 K": -183}, "undoped_seebeck_coefficient_with_scattering_by_density_of_states_microvolt_per_K": {"300 K": -404, "600 K": -75, "900 K": -10}, "undoped_seebeck_coefficient_by_axis_microvolt_per_K": {"a": {"300 K": -143, "600 K": -78, "900 K": -75}, "c": {"300 K": -1030, "600 K": -569, "900 K": -408}}, "undoped_conductivity_over_relaxation_time_1e18_per_ohm_m_s": {"300 K": 7.5e-06, "600 K": 0.011, "900 K": 0.16}, "undoped_conductivity_over_relaxation_time_by_axis_1e18_per_ohm_m_s": {"a": {"300 K": 7.6e-06, "600 K": 0.011, "900 K": 0.16}, "c": {"300 K": 7.4e-06, "600 K": 0.01, "900 K": 0.16}}, "undoped_carriers_of_each_sign_per_cm3": {"300 K": 39000000000000.0, "600 K": 7e+16, "900 K": 1.2e+18}, "fermi_level_below_the_valence_band_top_eV": {"300 K": [-0.06, 0.01, 0.14, 0.45], "600 K": [-0.17, -0.05, 0.11, 0.42], "900 K": [-0.27, -0.14, 0.07, 0.38]}, "conductivity_mass_in_electron_masses": {"300 K": [0.44, 0.45, 0.52, 0.97], "600 K": [0.5, 0.5, 0.57, 1.1], "900 K": [0.58, 0.59, 0.65, 1.2]}, "seebeck_mass_in_electron_masses": {"300 K": [0.51, 0.51, 0.51, 1.2], "600 K": [0.52, 0.52, 0.54, 1.0], "900 K": [0.57, 0.57, 0.6, 1.0]}, "highest_power_factor_over_relaxation_time_1e10_W_per_m_K2_s": {"300 K": 3.8, "600 K": 9.9, "900 K": 18}, "doping_at_that_power_factor_per_cm3": {"300 K": 1e+21, "600 K": 1e+21, "900 K": 1e+21}, "seebeck_coefficient_at_that_power_factor_microvolt_per_K": {"300 K": 36, "600 K": 61, "900 K": 87}, "with_a_coefficient_of_at_least_100_microvolt_per_K": {"highest_power_factor_over_relaxation_time_1e10_W_per_m_K2_s": {"300 K": 3.3, "600 K": 8.4, "900 K": 17}, "doping_at_that_power_factor_per_cm3": {"300 K": 3e+19, "600 K": 8e+19, "900 K": 6e+20}, "seebeck_coefficient_at_that_power_factor_microvolt_per_K": {"300 K": 145, "600 K": 144, "900 K": 100}}, "gap_of_these_bands_eV": 0.64}, "structure": {"cell": {"a": 8.524, "c": 7.22}, "sites": [["Tl", "4a", 0, 0, 0.25], ["In", "4b", 0, 0.5, 0.25], ["Te", "8h", 0.1803, 0.6803, 0]], "relaxed_in": "r²SCAN+rVV10", "starting_structure": "a measured one from the Crystallography Open Database"}, "ground_state": {"method": "r²SCAN+rVV10", "program": "dft", "energy_above_hull_meV_per_atom": 0, "magnetic_order": "none"}, "notes_on_the_results": {"notes": ["The undoped crystal's own electrons and holes change the coefficient by 10 μV/K or more up to 10¹⁸ per cm³ at 600 K and up to 10¹⁹ at 900 K, and the second set's often at heavier doping and lower temperature too. Those values hang on the gap, and on giving electrons and holes the same relaxation time. r²SCAN usually makes a gap too narrow. HSE06 gives these bands a gap of 0.84 eV.", "The bands have a gap of 0.64 eV, against a gap of 0.73 eV without spin–orbit coupling.", "Within 0.3 eV of their top, the valence bands have maxima at the zone-boundary point k = (1, 0, 0) (one valley). Here k is in the reciprocal axes of the conventional cell. Valleys with a barrier of under 15 meV between them count as one.", "The highest power factor is sought among the dopings of 10¹⁷ to 10²¹ per cm³ that give the coefficient the carriers' own sign, and leave the Fermi level within 0.5 eV of the gap. At 300, 600 and 900 K it is still rising at one of those limits. At 300, 600 and 900 K its coefficient is under 100 μV/K in size, so the carriers' own conduction of heat would leave a poor thermoelectric."]}, "run_times": {"this_property": ["r²SCAN single point, 2 runs (8 atoms): 5 s (32 k-points) and 13 s (144 k-points) on 4 vCPUs (AMD EPYC).", "r²SCAN single point with band energies, 6 runs (8 atoms, 5×5×5 k-mesh): from 9 s to 14 s (both of those: bands at 10 k-points) on 4 vCPUs (AMD EPYC), summing to 64 s.", "r²SCAN+SOC single point with band energies (8 atoms, 4×4×4 k-mesh, bands at 23 k-points): 31 s on 4 vCPUs (Intel Xeon Platinum 8488C).", "r²SCAN+SOC single point with band energies, 2 runs (8 atoms, 4×4×4 k-mesh): 15 s (bands at 96 k-points) and 25 s (bands at 88 k-points) on 16 vCPUs (AMD EPYC).", "r²SCAN+SOC single point with band energies (8 atoms, 4×4×4 k-mesh, bands at 46 k-points): 3 s on one H100 GPU.", "BoltzTraP2, band interpolation and Boltzmann transport (8 atoms, 7 bands, 225 irreducible k-points): 7 s on 4 vCPUs (AMD EPYC).", "BoltzTraP2, band interpolation and search for valleys (8 atoms, 7 bands, 225 irreducible k-points): 11 s on 4 vCPUs (AMD EPYC).", "Together these used 19 vCPU-minutes and 3 s of an H100."]}}